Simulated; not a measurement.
{"formula": "ThAl4C4", "space_group": "I4/m", "property": "Bader charges", "method": {"name": "r²SCAN, with Bader's analysis of the density", "program": "our DFT code", "known_error": "In our tests on over 100 crystals, our DFT code's and VASP's mean charges of an element differed by 0.01 e in the median, and by about 0.3 e at most, in perchlorates, where our DFT code's match a calculation with all the electrons."}, "notes": ["A Bader charge is not an oxidation state: in a salt it's usually smaller, and in an alloy it also counts how the atoms share the space.", "Our own script averages the atoms' charges, and gives any maximum of the density on a bond between two like atoms of a non-metal or metalloid to those atoms.", "The values leave out spin–orbit coupling."], "caution": "The crystal's structure or ground state is in some doubt; see the notes after the results.", "structure": {"cell": {"a": 8.223, "c": 3.333}, "sites": [["Th", "2a", 0, 0, 0], ["Al", "8h", 0.1798, 0.3584, 0], ["C", "8h", 0.2475, 0.5892, 0]], "relaxed_in": "r²SCAN", "starting_structure": "a calculated one from the Materials Project"}, "values": {"mean_charges_e": {"Th": 2.21, "Al": 2.36, "C": -2.92}, "mean_basin_volumes_Å3": {"Th": 18.5, "Al": 4.4, "C": 19.1}}, "ground_state": {"method": "r²SCAN", "program": "our DFT code", "energy_above_hull_meV_per_atom": 0, "magnetic_order": "none"}, "notes_on_the_results": {"notes": ["The remaining notes are on the crystal's structure and ground state.", "In r²SCAN, a gap as narrow as this crystal's is often half the real one, or less."]}, "run_times": {"this_property": ["Our DFT code, r²SCAN single point with Bader charges (9 atoms, 375 k-points): 13 s on 4 vCPUs (AMD EPYC)."]}}